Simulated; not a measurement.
{"formula": "CoSn(PO4)2", "space_group": "P2_1/m", "property": "Bader charges", "method": {"name": "r²SCAN+U (U = 2.3 eV on Co), with Bader's analysis of the density", "program": "our DFT code", "known_error": "In our tests on over 100 crystals, our DFT code's and VASP's mean charges of an element differed by 0.01 e in the median, and by about 0.3 e at most, in perchlorates, where our DFT code's match a calculation with all the electrons."}, "notes": ["Sites are numbered by element in the order of the structure's list, and are given only where an element's atoms differ by 0.05 e or more.", "A Bader charge is not an oxidation state: in a salt it's usually smaller, and in an alloy it also counts how the atoms share the space.", "Our own script averages the atoms' charges, and gives any maximum of the density on a bond between two like atoms of a non-metal or metalloid to those atoms.", "The values leave out spin–orbit coupling.", "The remaining notes are on the crystal's structure and ground state.", "In our tests on oxides, the gap in r²SCAN with a U missed measured ones by 0.5 eV on average, and was about as often too wide as too narrow.", "r²SCAN+U can choose the wrong magnetic order, or give one to a crystal that really has none."], "structure": {"cell": {"a": 4.89, "b": 5.892, "c": 9.903, "beta": 90.52}, "sites": [["Co", "2e", 0.0776, 0.25, 0.2202], ["Sn", "2e", 0.4354, 0.25, 0.7217], ["P", "2e", 0.6127, 0.25, 0.4095], ["P", "2e", 0.872, 0.25, 0.9094], ["O", "2e", 0.1776, 0.25, 0.8771], ["O", "2e", 0.3097, 0.25, 0.3879], ["O", "2e", 0.6851, 0.25, 0.561], ["O", "2e", 0.8334, 0.25, 0.0587], ["O", "4f", 0.28, 0.5494, 0.1655], ["O", "4f", 0.241, 0.5436, 0.6595]], "relaxed_in": "r²SCAN+U (U = 2.3 eV on Co)", "starting_structure": "a calculated one from the Materials Project"}, "values": {"mean_charges_e": {"Co": 1.51, "Sn": 2.69, "P": 3.87, "O": -1.49}, "charges_of_unlike_sites_e": {"O1": -1.49, "O2": -1.53, "O3": -1.48, "O4": -1.52, "O5": -1.48, "O6": -1.48}, "mean_basin_volumes_Å3": {"Co": 9.8, "Sn": 10.1, "P": 2.8, "O": 14.7}}, "ground_state": {"method": "r²SCAN+U", "program": "our DFT code", "energy_above_hull_meV_per_atom": 34, "magnetic_order": "antiferromagnetic"}, "run_times": {"this_property": ["Our DFT code, r²SCAN+U single point with Bader charges (48 atoms, 64 k-points, spin-polarised): 2.2 min on 16 vCPUs (AMD EPYC)."]}}